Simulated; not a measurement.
{"fragment": "Si2H6", "formula": "Si2H6", "face": "NiSi(010)", "about": "Part of a network of reactions for the thermal atomic layer deposition of NiSi on itself. The slab was cut from the crystal at rev-vdW-DF2's lattice (a = 5.156, b = 3.364, c = 5.600 Å), and is 6.7 Å thick, with its lowest 40% of atoms held and Ni and Si outermost. In rev-vdW-DF2 its surface energy is 16% above that of the lowest face that was tried, (111), at chemical potentials midway between those of the film's equilibria with its two neighbouring solids. In rev-vdW-DF2's tests of this slab with Cl, CO and an adatom, a finer k-mesh than the energies' moved an energy of adsorption by up to 0.01 eV (0.9%), a wider cell (where the site was the same) by 0.05 eV (3.9%), and more held layers by 0.03 eV (2.3%), where the percentages are of those energies' mean size. Large adsorbates in the wide cell also shift the top atoms sideways, by up to 0.5 Å, which those tests don't cover. ", "method": "Plane-wave PAW DFT. rev-vdW-DF2 made the structures and vibrations, from starts that learned potentials proposed, and r²SCAN+rVV10, optB88-vdW and RPBE are single points on those structures. optB88-vdW is close kin to rev-vdW-DF2, so their agreement shows little, and RPBE has no dispersion, so it binds large fragments too weakly. A star marks what is adsorbed. Each fragment is alone in its cell on a clean face, where a film that grows is crowded and rough. Energies are electronic, with no zero-point energy unless they say so. The slab is Ni40Si40, with its lowest 32 atoms held, in a cell of 1.16 nm² by 25 Å, with a dipole correction. Its k-mesh is 2×2 shifted for structures and 3×3 shifted for energies, which are extrapolated from a Gaussian smearing of 0.2 eV. Each energy had a search for lower electronic states. rev-vdW-DF2's also tested for a magnet, and the other methods have spin only where it found one. Free molecules and solids were relaxed in rev-vdW-DF2 too, in cells and meshes of their own, and each method has one cutoff for them and the slab. Atoms count as bonded within 1.22 times the sum of their covalent radii plus 0.1 Å, and hollows of different stacking aren't told apart. Wavenumbers are with the slab held still, so by the reduced mass the stretch of a bond to one of its atoms is too low, by up to about half where that atom is much the lighter.", "search": "The learned potential PET-MAD relaxed 40 starts, which were made by bringing the free molecule down onto the face, and as that could put its centre on the slab, 24 more that were docked. It then tried 16 changes to the lowest. Another learned potential relaxed 96 more starts. DFT relaxed 6 of the proposed structures. Its state came from none of those searches' starts, but from a second search or a saddle's descent.", "known_errors": ["Against 9 binding energies of H, O and small molecules on Ru, Rh and Ir, derived from measurements, the mean absolute error was 0.33 eV (29% of the mean size) in rev-vdW-DF2, 0.49 (43%) in r²SCAN+rVV10, 0.33 (29%) in optB88-vdW and 0.29 (25%) in RPBE. In rev-vdW-DF2, all of them were too strong. RPBE's error is mostly that of NH₃ and two alkanes, which it binds too weakly or not at all. In rev-vdW-DF2, 7 differences between them of over 0.2 eV (0.61 on average) were 25% off, and 100% had the right sign. So rev-vdW-DF2 missed our pass mark (0.2 eV and 25%, with differences under 50% off and 85% right in sign). Trends between faces are barely tested. No measured case had a halogen, a precursor or a large ligand, or was on Mo or a compound.", "A random 75 early fragments were searched again, about three times as hard and from another seed. In rev-vdW-DF2 that found a state over 0.1 eV lower (3% of a mean formation energy) in 6 of them, by at most 0.8 eV. The larger ones among them had had about 50 to 65 starts on PET-MAD, where later ones have 112."], "first_starts_that_became_something_else_on_PET-MAD": {"SiH3SiH2* + H*": 1}, "in_rev-vdW-DF2": {"bonded": "Si to 2 Ni (×2); H to 1 Ni (×2)", "bonds_to_the_slab_Å": {"Si1–Ni(s)": [2.32, 2.33], "H4–Ni(s)": [1.65], "Si5–Ni(s)": [2.29, 2.38], "H8–Ni(s)": [1.62]}, "own_bonds_Å": {"Si1–H2": 1.5, "Si1–H3": 1.5, "Si1–H4": 1.66, "Si1–Si5": 2.8, "Si5–H6": 1.5, "Si5–H7": 1.5, "Si5–H8": 1.64}, "bader_charge_e": 0.13, "bader_charges_e": {"Si1": 1.83, "H2": -0.64, "H3": -0.63, "H4": -0.52, "Si5": 1.9, "H6": -0.64, "H7": -0.65, "H8": -0.53}, "work_function_eV": {"clean": 5.01, "with_it": 4.87}, "d_band_centre_of_the_bonded_atoms_when_clean_eV": -1.77, "largest_move_of_a_slab_atom_Å": 0.34, "wavenumbers_cm-1": "87 117 174 231 273 286 348 427 458 482 605 645 696 749 888 913 1234 1339 1440 1456 2091 2096 2110 2129", "poses_and_their_eV_above_it_on_the_structures_mesh": [["Si to 2 Ni (×2); H to 1 Ni (×2)", 0.0], ["Si to 2 Ni; H to 1 Ni (×2)", 0.6], ["Si to 1 Ni (×2); H to 1 Si; H to 1 Ni (×2)", 0.83]], "structure_Å": "Si1 0.00 0.00 2.03; H2 -1.38 0.38 2.47; H3 0.78 -0.29 3.28; H4 0.82 1.41 1.74; Si5 0.80 -2.68 2.08; H6 -0.16 -2.89 3.20; H7 2.14 -2.36 2.67; H8 1.04 -4.26 1.69; Ni(s) 0.17 -1.46 0.24; Ni(s) 0.71 1.13 0.11; Ni(s) 0.72 -4.02 0.12"}, "run_times": ["a search for a fragment's poses with the learned potential PET-MAD (88 atoms): 516 s on 16 vCPUs (Intel Xeon).", "relaxations with a learned potential, and not DFT (88 atoms): 19 s on one shared H100.", "rev-vdW-DF2 relaxation of a slab, 7 runs (80 to 88 atoms): 40 to 222 s each on 16 vCPUs (AMD EPYC, Intel Xeon).", "rev-vdW-DF2 single point on a slab, with a search for lower electronic states, 3 runs (80 to 88 atoms): 38 to 665 s each on 16 vCPUs (Intel Xeon).", "r²SCAN+rVV10 single point on a slab, with a search for lower electronic states, 2 runs (80 to 88 atoms): 131 to 477 s each on 16 vCPUs (AMD EPYC, Intel Xeon).", "optB88-vdW single point on a slab, with a search for lower electronic states, 2 runs (80 to 88 atoms): 35 to 100 s each on 16 vCPUs (AMD EPYC, Intel Xeon).", "RPBE single point on a slab, with a search for lower electronic states, 2 runs (80 to 88 atoms): 28 s each on 16 vCPUs (AMD EPYC).", "rev-vdW-DF2 force constants of an adsorbate by finite differences in the DFT code, 2 runs (88 atoms): 409 to 761 s each on 16 vCPUs (AMD EPYC, Intel Xeon)."]}